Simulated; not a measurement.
{"material": "amorphous Si₈₂Ca₁₈ oxide", "family": "silicate glasses and oxynitrides", "design": {"base": "Si", "second": "Ca", "second_percent": 18, "third": null, "third_percent": 0, "fourth": null, "fourth_percent": 0, "nitrogen": 0}, "nominal_atomic_percent": {"Ca": 6.38, "O": 64.54, "Si": 29.08}, "method": "The learned potential PET-MAD-S 1.6 cooled 6 melts of about 100 atoms (starting temperature 3900 to 4200 K) at 85 to 93 K/ps, with its pressure corrected to DFT's, to 45% of their starting temperature, and then to 300 K in a few ps. r²SCAN+rVV10 then relaxed each glass's atoms and volume at 0 K. Springs kept the hot anions from pairing. So fast a quench leaves more disorder than a real glass has, and the composition may really crystallise or unmix. VASP then calculated the cells in r²SCAN+rVV10 at one k-point, without spin. A cell counts as relaxed if no force is over 0.15 eV/Å. A learned potential proposes how the ions follow a strain or a field, and directions in which it slides are pinned. That can leave one cell's modulus a fifth too high. The moduli are Voigt's averages, an upper bound. Neighbours are counted within 1.32 times the cation's usual distance to its three nearest anions, and their means are over the cations. The mean bond length averages each kind of bond's median. The formation energy is from the elements' crystals and molecules, whose runs had their own cutoff and k-meshes, with no correction. The electrons' responses are plain r²SCAN's. The spectrum is of independent electrons on a finer mesh, with the empty bands raised by HSE06's shift. Tauc's line is fitted where α is 30,000 to 200,000 per cm, and no gap is given where it ends well below the cells' lowest transitions. The index is at 633 nm, from ε∞ in a finite field, with that spectrum's dispersion.", "check_against_measurements": {"summary": "Against measurements on dense films and bulk glasses of oxides and oxynitrides, this method's mean error, and its root-mean-square error in a change, were: density 1% low and 5% (45 cases); Young's modulus 18% low and 21% (29 cases); index 1% high and 3% (34 cases); dielectric constant κ 3% low and 37% (76 cases); Tauc gap 13% low and 23% (31 cases, and 1 with no value). Over amorphous materials of all sorts, they were 1% high and 2% for 50 bond lengths, and 1% high and 13% for 53 coordination numbers. No formation energy or thermal conductivity was compared.", "properties": {"density": {"bar": "met", "least_change_taken_as_resolved": "12%"}, "Young's modulus": {"bar": "missed, with an error in a change of 21% (23% among films), against a bar of 11% and 64% for predicting no change", "least_change_taken_as_resolved": "26%"}, "refractive index": {"bar": "missed, with an error in a change of 4.1% among films, against a bar of 3.5% and 19% for predicting no change", "least_change_taken_as_resolved": "7%"}, "dielectric constant κ": {"bar": "missed, with an error in a change of 37% (45% among films), against a bar of 15% and 90% for predicting no change", "least_change_taken_as_resolved": "45%"}, "Tauc gap": {"bar": "missed, with an error in a change of 23%, against a bar of 9% and 39% for predicting no change", "least_change_taken_as_resolved": "26%"}, "mean bond length": {"bar": "missed, with an error in a change of 2.7% among films, against a bar of 2% and 22% for predicting no change", "least_change_taken_as_resolved": "4%"}, "mean coordination number": {"bar": "missed, with an error in a change of 13% (15% among films), against a bar of 10% and 69% for predicting no change", "least_change_taken_as_resolved": "17%"}}}, "density_g_per_cm3": {"mean": 2.428, "standard_error": 0.042, "cells": 6}, "youngs_modulus_gpa": {"mean": 69.225, "standard_error": 4.095, "cells": 6}, "refractive_index": {"mean": 1.523, "standard_error": 0.014, "cells": 4}, "static_dielectric_constant": {"mean": 5.371, "standard_error": 0.28, "cells": 4}, "tauc_gap_ev": {"mean": 6.974, "standard_error": 0.102, "cells": 4}, "mean_coordination": {"mean": 4.292, "standard_error": 0.038, "cells": 6}, "mean_bond_length_angstrom": {"mean": 1.792, "standard_error": 0.009, "cells": 6}, "formation_energy_ev_per_atom": {"mean": -3.042, "standard_error": 0.005, "cells": 6}, "reuss_lower_bound_on_youngs_modulus_gpa": 62.03, "neighbours": {"Ca": {"O": {"number": 5.447, "median_distance_angstrom": 2.36}}, "O": {"Ca": {"number": 0.536, "median_distance_angstrom": 2.36}, "Si": {"number": 1.821, "median_distance_angstrom": 1.625}}, "Si": {"O": {"number": 4.04, "median_distance_angstrom": 1.625}}}, "spectrum": {"note": "Near and below the gap it includes the defect states that so fast a quench leaves.", "photon_energy_ev": [6.0, 6.5, 7.0, 7.5, 8.0, 8.5, 9.0, 9.5, 10.0], "epsilon_2": [0.007, 0.025, 0.053, 0.1, 0.213, 0.413, 0.734, 1.074, 1.363]}, "notes_on_the_results": {"remarks": ["HSE06's highest filled and lowest empty levels at Γ, which may be a defect's, lie 5.65, 6.01, 5.06, 6.45 eV apart in the cells. It puts the six levels on each side of the gap 1.17 eV further apart, on average, than r²SCAN does.", "Tauc's line is fitted to the cells' mean r²SCAN spectrum of independent electrons, raised by that much, where α is 30,000 to 200,000 cm⁻¹. α first reaches 10,000 cm⁻¹ at 6.95 eV and 100,000 cm⁻¹ at 8.55 eV.", "The cells' own indices are 1.521, 1.551, 1.531, 1.486, and those cells' mean density is 2.427 g/cm³."]}, "run_times": ["melt and quench on the learned potential PET-MAD-S 1.6 (with VASP's single points, to correct its pressure), 6 runs (99 to 101 atoms): 4,565 to 6,835 s each on 4 vCPUs (AMD EPYC, Intel Xeon).", "r²SCAN+rVV10 relaxation in VASP, 6 runs (99 to 101 atoms): 615 to 2,117 s each on 16 vCPUs (AMD EPYC).", "r²SCAN response to a field in VASP, 4 runs (99 to 101 atoms): 809 to 2,072 s each on 16 vCPUs (AMD EPYC, Intel Xeon).", "r²SCAN+rVV10 force constants in VASP, 4 runs (99 to 101 atoms): 473 to 941 s each on 16 vCPUs (AMD EPYC, Intel Xeon).", "r²SCAN+rVV10 elastic constants in VASP, 6 runs (99 to 101 atoms): 702 to 1,150 s each on 16 vCPUs (AMD EPYC, Intel Xeon).", "HSE06 levels in VASP, 4 runs (99 to 101 atoms): 124 to 231 s each on 16 vCPUs (AMD EPYC).", "r²SCAN optical spectrum in VASP, 4 runs (99 to 101 atoms): 560 to 824 s each on 16 vCPUs (AMD EPYC).", "r²SCAN response to a field in VASP (again, by damped steps, as the Born charges had missed their sum rule) (99 atoms): 1,522 s on 16 vCPUs (AMD EPYC)."]}